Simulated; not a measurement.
{"formula": "Ni3TiSe2S2", "space_group": "Cmm2", "property": "magnetic ground state among collinear orders", "method": {"name": "r²SCAN", "program": "dft", "known_error": "On insulators without a U in our tests, it told rightly whether a magnet has a net moment or is an antiferromagnet in 124 of 135, missed measured ordered moments by 0.4 μB on average, and gave an order to 9 of 22 that really have none. Its competing phases and elements may have used any of our builds. Put on one zero, their energies agreed within 0.13 meV per atom in nine of ten, but about one magnetic run in fifty ended in another state."}, "notes": ["The moments are spins alone, and a site's is that within a sphere whose radius is about 0.4 of its atom's shortest bond.", "A label such as Ni1 counts that element's sites, in the structure's order.", "r²SCAN's large moments can open a gap in a chalcogenide or pnictide of Fe, Co or Ni that is really a metal, as FeSe is, though a real gap may also be over twice as wide."], "caution": "Some of these results are doubtful; see the notes after them.", "values": {"magnetic_order": "antiferromagnetic", "kind_of_order_is_decided_in_this_method": true, "net_moment_μB_per_formula_unit": 0.0, "site_moments_μB": {"Ni1": [0.74, -0.74], "Ni2": [0.89, -0.89], "Se": [0.04, -0.04], "S": [0.09, -0.09, 0.03, -0.03]}, "list_of_orders": [{"order": "the ground state's order (spins opposed in half of the Ni1–Ni2 pairs at 3.69 Å, all of the Ni2–Ni2 pairs at 3.78 Å, none at 3.90 Å, half of the Ni1–Ni2 pairs at 3.99 Å and 2/3 of the Ni1–Ni1 pairs at 5.42 Å)", "energy_meV_per_magnetic_atom": -14.3}, {"order": "spins opposed in none of the Ni1–Ni2 pairs at 3.69 Å, none of the Ni2–Ni2 pairs at 3.78 Å, none at 3.90 Å, all of the Ni1–Ni2 pairs at 3.99 Å and 1/3 of the Ni1–Ni1 pairs at 5.42 Å", "energy_meV_per_magnetic_atom": -5.4}, {"order": "parallel spins (1.0 μB on Ni)", "energy_meV_per_magnetic_atom": 0}, {"order": "spins opposed in all of the Ni1–Ni2 pairs at 3.69 Å, none of the Ni2–Ni2 pairs at 3.78 Å, none at 3.90 Å, none of the Ni1–Ni2 pairs at 3.99 Å and 1/3 of the Ni1–Ni1 pairs at 5.42 Å", "energy_meV_per_magnetic_atom": 15.2}]}, "structure": {"cell": {"a": 7.458, "b": 7.827, "c": 5.375}, "sites": [["Ni", "2a", 0, 0, 0], ["Ni", "4c", 0.25, 0.25, 0.4588], ["Ti", "2a", 0, 0, 0.5014], ["Se", "4e", 0, 0.2556, 0.7465], ["S", "4d", 0.2444, 0, 0.247]], "relaxed_in": "r²SCAN", "starting_structure": "a calculated one from the Open Quantum Materials Database"}, "ground_state": {"method": "r²SCAN", "program": "dft", "energy_above_hull_meV_per_atom": 99}, "notes_on_the_results": {"notes": ["By their coarse meshes of k-points, the list's energies can be several meV off.", "Spins are opposed in half of the Ni1–Ni2 pairs at 3.66 Å and in all of the Ni2–Ni2 pairs at 3.73 Å. The spins form (100) layers 1.9 Å apart, two up and two down.", "This is the lowest state found from 11 collinear starts. The list's distances and energies, per Ni, are from rougher runs with fewer k-points, on the structure relaxed from parallel spins. With the two compared states relaxed and with the full k-points, this state lies 18.8 meV per Ni below parallel spins. The list leaves out further states, from +4.5 up.", "In its magnetic order, a distortion strains the crystal by up to 0.5% and shifts atoms by up to 0.03 Å, which is averaged out in the structure that is given. Before that averaging, Ni1 has 2 S at 2.24 and 2.27 Å."]}}